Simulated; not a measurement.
{"material": "amorphous SiO₂/largely crystalline HfO₂ with an oxide layer of 75% Pa and 25% In", "family": "dipole layers between amorphous silica and largely crystalline hafnia", "design": {"dopant": "In", "codopant": "Pa", "share": 75}, "added_cations_1e14_per_cm2": {"In": 1.81, "Pa": 5.44}, "method": "Learned potentials made this structure. NEP89 quenched the two films, and PET-MAD relaxed them, and then, with every mass set to 25 u, melted the middle of the stack at 5000 K, held it at 3200 K for 4.5 ps, cooled it to 1400 K in 9 ps and then to 100 K, and relaxed it. r²SCAN at 500 eV (PAW, Γ point, dipole correction) then relaxed it for up to 12 steps, towards 0.12 eV/Å. Atoms tagged 0 stayed where the potentials put them, and those tagged 2 moved as one body. The undoped stacks' and crystalline oxides' values were calculated beforehand in the DFT code, with the same PAW files. A threshold shift is the vacuum step of a blank, which is the same stack with a layer of HfO₂, less this stack's.", "check_against_measurements": "This method missed its check: for six elements, differences between mean shifts were 0.32 V off, where 0.25 was allowed and predicting no change gives 0.44. That supports a large change's direction, and not its size. The other quantities are unchecked. No measured shift was compared for In. No measured shift was compared for Pa.", "limits": "There is no silicon channel, gate metal or fixed charge, and the layer was put at the interface by hand. The potentials have no explicit long-range electrostatics. PET-MAD's energies favour large dipoles more than r²SCAN's do, so it probably exaggerates differences between layers. The slab's free faces can set its gap. The melt's height is fixed by an assumed volume for each oxide, which the added thickness mostly repeats.", "note": "This is one small glass. Its step scatters from glass to glass by 0.6 to 1.2 V, depending on the layer, so only the mean of many is a prediction. A state's shares are as the DFT code divides it among the atoms, and another division would give other shares.", "zero_of_the_shifts": "The blank only adds HfO₂ to HfO₂, which should shift nothing, yet its vacuum step lies 0.26 ± 0.05 V from that of the stack with no layer, for an unknown cause. So the zero of these shifts is unsure by about that much, and those from the blank were mostly more negative than the measured ones. This layer's mean shift is negative from the blank and positive from the stack with no layer, so the calculation doesn't show which way it moves a threshold.", "threshold_shift_of_all_cells_V": {"mean": -0.176, "standard_error": 0.06, "cells": 127, "mean_from_the_stack_with_no_layer": 0.085}, "r2SCAN": {"vacuum_step_hafnia_less_silica_eV": -2.005, "slab_gap_eV": 2.915, "highest_filled_state_shares": {"O": 0.94, "Si": 0.01, "Hf": 0.01, "In": 0.01, "Pa": 0.03}, "lowest_empty_state_shares": {"O": 0.13, "Si": 0.0, "Hf": 0.01, "In": 0.0, "Pa": 0.86}, "threshold_shift_V": 0.86, "largest_force_left_eV_per_angstrom": 0.096, "dopants": {"In": {"effective_coordination_number": 4.07, "oxygen_bond_angstrom": 2.083, "share_of_its_oxygens_on_Si": 0.5, "share_of_its_oxygens_on_Hf": 0.25}, "Pa": {"effective_coordination_number": 5.04, "oxygen_bond_angstrom": 2.16, "share_of_its_oxygens_on_Si": 0.41, "share_of_its_oxygens_on_Hf": 0.37}}, "Si_O_Si_bridges": 40, "oxygens_on_one_Si": 16, "O_O_bonds": 0}, "structure_from_the_learned_potentials": {"cell_angstrom": [10.5, 10.5, 30.0], "elements": "O O O O O O O O O Si O O Si Si O Si Si Si O O O O O O O Si O O O O O Si O O O O O O O O O O Si Si Si O Si O O O Si O O O Si Si O O Si Si Si O Si O Si Si O O Si O Si Si O Hf O O Hf Hf Hf O O Hf Hf O O O O Hf O O O O Hf Hf Hf Hf Hf O O O O Hf Hf O O O Hf O Hf O O O Hf Hf O O Hf O O Hf O Hf O O O Hf Hf O O O O O O Hf O O O O O O O O O O O O O In Pa O O O O O O O O O O Pa O Pa In O Pa Pa Pa O O O", "tags": "01101110110101000101001000100111001000011100110111111101000100000100111121112212122111121122111111222112222212221121222222121221111122122212111111111111111111111111111111", "positions_angstrom": [[2.528, 2.356, 7.962], [2.482, 9.181, 15.031], [9.488, 0.876, 10.691], [9.384, 2.866, 5.689], [9.024, 8.768, 10.86], [4.387, 9.76, 12.594], [5.109, 2.022, 13.487], [5.701, 1.542, 8.347], [3.891, 2.321, 10.354], [2.92, 6.975, 9.862], [9.777, 0.232, 5.959], [2.199, 5.867, 10.845], [1.121, 2.605, 8.736], [6.354, 2.648, 12.631], [4.651, 5.591, 5.419], [5.046, 5.304, 8.574], [5.757, 1.38, 6.734], [8.921, 10.104, 9.897], [10.267, 6.33, 7.775], [6.25, 4.276, 12.875], [6.161, 8.542, 8.077], [0.676, 4.146, 8.579], [9.734, 7.01, 15.705], [8.3, 8.687, 6.407], [2.06, 7.514, 8.56], [2.782, 2.344, 6.343], [2.523, 0.173, 10.978], [6.246, 7.569, 5.634], [6.214, 5.723, 7.542], [3.091, 8.217, 10.83], [1.24, 2.299, 10.288], [9.252, 5.66, 11.581], [2.756, 3.814, 5.656], [6.211, 10.37, 6.26], [6.342, 2.237, 11.018], [10.495, 1.789, 7.895], [9.468, 9.701, 8.413], [2.093, 6.323, 6.25], [4.251, 1.66, 6.121], [4.794, 9.932, 9.939], [9.303, 4.195, 12.229], [6.508, 8.001, 10.546], [6.706, 8.83, 6.58], [8.045, 3.649, 6.276], [3.737, 9.632, 11.135], [1.682, 4.784, 13.375], [3.29, 5.213, 6.238], [7.796, 2.04, 13.102], [0.042, 6.421, 12.232], [4.426, 6.47, 9.508], [2.569, 1.768, 11.085], [5.589, 4.016, 9.349], [2.414, 6.547, 15.618], [7.159, 9.185, 12.732], [1.117, 7.121, 7.289], [8.69, 8.245, 15.829], [1.428, 1.684, 5.695], [7.371, 4.934, 5.447], [9.78, 4.975, 8.541], [1.637, 6.067, 12.381], [6.162, 5.963, 5.936], [6.855, 2.518, 6.299], [9.676, 9.382, 6.843], [8.59, 4.231, 7.716], [10.389, 1.69, 6.263], [6.175, 9.218, 9.534], [3.717, 4.89, 7.768], [0.492, 8.458, 6.597], [7.716, 8.163, 11.615], [9.236, 5.46, 9.98], [5.394, 2.449, 9.724], [2.905, 7.709, 14.586], [3.697, 8.943, 24.581], [5.54, 1.001, 20.432], [4.302, 4.668, 14.939], [2.165, 2.244, 12.554], [1.948, 2.543, 24.15], [1.948, 7.792, 24.148], [0.093, 3.092, 17.982], [7.2, 6.502, 24.517], [2.511, 5.768, 18.718], [3.697, 5.128, 23.05], [5.448, 7.791, 24.149], [4.136, 7.641, 17.502], [4.261, 2.184, 19.506], [2.868, 0.246, 18.212], [9.287, 8.215, 19.803], [0.202, 10.378, 23.05], [7.334, 10.448, 20.927], [0.288, 5.803, 20.759], [0.196, 3.693, 24.574], [5.447, 9.258, 22.761], [1.989, 0.606, 20.041], [5.478, 6.207, 20.444], [7.27, 3.802, 18.671], [8.877, 6.364, 20.276], [3.877, 8.984, 18.806], [6.991, 2.426, 20.172], [0.199, 6.504, 24.517], [3.699, 1.253, 24.523], [1.949, 4.007, 22.759], [7.701, 9.149, 19.14], [2.056, 6.874, 20.363], [8.95, 9.262, 22.757], [1.95, 1.28, 22.569], [8.951, 6.533, 22.562], [8.948, 2.541, 24.143], [0.199, 8.945, 24.574], [3.781, 5.77, 16.824], [7.195, 3.692, 24.57], [5.445, 1.279, 22.563], [7.199, 1.252, 24.514], [8.874, 1.421, 20.465], [3.294, 3.927, 19.362], [5.448, 6.53, 22.565], [7.15, 0.524, 15.207], [5.446, 2.542, 24.144], [8.947, 4.01, 22.755], [8.954, 1.282, 22.561], [0.198, 5.127, 23.048], [1.951, 6.529, 22.565], [7.198, 10.375, 23.048], [0.264, 1.349, 16.915], [3.698, 3.694, 24.576], [9.419, 3.121, 19.642], [7.197, 5.127, 23.048], [3.698, 10.376, 23.054], [5.348, 4.745, 19.043], [6.12, 2.442, 17.396], [3.569, 5.192, 20.975], [5.628, 10.108, 18.947], [3.709, 0.021, 20.923], [1.951, 9.256, 22.757], [8.949, 7.794, 24.145], [6.781, 7.524, 19.827], [3.698, 6.502, 24.52], [0.198, 1.252, 24.52], [5.446, 4.008, 22.754], [8.149, 4.894, 14.95], [7.199, 8.943, 24.574], [3.466, 3.723, 17.364], [1.643, 2.599, 19.365], [4.035, 7.652, 20.359], [8.649, 2.967, 17.213], [0.147, 0.382, 20.809], [7.359, 7.896, 14.941], [7.988, 8.798, 17.217], [3.324, 3.203, 13.914], [6.257, 5.694, 14.526], [7.331, 10.332, 9.64], [1.916, 8.797, 19.678], [0.027, 0.562, 13.584], [4.577, 7.609, 14.437], [0.568, 4.56, 16.831], [2.753, 1.765, 15.438], [2.301, 7.322, 13.129], [10.215, 3.033, 14.568], [9.618, 9.606, 15.565], [7.232, 5.216, 20.982], [10.262, 5.058, 14.945], [8.617, 0.508, 18.667], [8.649, 0.912, 16.426], [1.247, 0.241, 15.212], [5.829, 5.818, 16.495], [9.853, 2.092, 12.51], [4.287, 1.653, 16.927], [5.727, 9.611, 14.253], [4.833, 10.3, 16.063], [8.03, 6.626, 12.117], [8.435, 5.401, 18.614]]}, "structure_after_r2SCAN": {"cell_angstrom": [10.5, 10.5, 30.0], "elements": "O O O O O O O O O Si O O Si Si O Si Si Si O O O O O O O Si O O O O O Si O O O O O O O O O O Si Si Si O Si O O O Si O O O Si Si O O Si Si Si O Si O Si Si O O Si O Si Si O Hf O O Hf Hf Hf O O Hf Hf O O O O Hf O O O O Hf Hf Hf Hf Hf O O O O Hf Hf O O O Hf O Hf O O O Hf Hf O O Hf O O Hf O Hf O O O Hf Hf O O O O O O Hf O O O O O O O O O O O O O In Pa O O O O O O O O O O Pa O Pa In O Pa Pa Pa O O O", "tags": "01101110110101000101001000100111001000011100110111111101000100000100111121112212122111121122111111222112222212221121222222121221111122122212111111111111111111111111111111", "positions_angstrom": [[2.528, 2.356, 7.962], [2.764, 8.65, 15.233], [9.719, 0.602, 10.736], [9.384, 2.866, 5.689], [9.13, 8.491, 10.795], [4.419, 9.371, 12.711], [5.555, 1.335, 13.344], [5.701, 1.542, 8.347], [4.019, 2.322, 10.316], [2.888, 6.927, 9.862], [9.777, 0.232, 5.959], [2.229, 5.751, 10.812], [1.121, 2.605, 8.736], [6.689, 2.198, 12.516], [4.651, 5.591, 5.419], [5.046, 5.304, 8.574], [5.757, 1.38, 6.734], [9.01, 9.907, 9.946], [10.267, 6.33, 7.775], [6.465, 3.757, 12.961], [6.161, 8.542, 8.077], [0.676, 4.146, 8.579], [10.038, 6.597, 15.662], [8.3, 8.687, 6.407], [2.06, 7.514, 8.56], [2.782, 2.344, 6.343], [2.707, 0.168, 11.092], [6.246, 7.569, 5.634], [6.214, 5.723, 7.542], [2.945, 8.171, 10.851], [1.348, 2.242, 10.294], [9.348, 5.422, 11.589], [2.756, 3.814, 5.656], [6.211, 10.37, 6.26], [6.517, 2.094, 10.89], [10.495, 1.789, 7.895], [9.468, 9.701, 8.413], [2.093, 6.323, 6.25], [4.251, 1.66, 6.121], [4.886, 9.715, 10.093], [9.514, 3.944, 12.173], [6.632, 7.714, 10.443], [6.706, 8.83, 6.58], [8.045, 3.649, 6.276], [3.771, 9.47, 11.236], [1.478, 4.67, 13.334], [3.29, 5.213, 6.238], [8.153, 1.633, 12.889], [0.066, 6.369, 12.098], [4.417, 6.477, 9.507], [2.734, 1.763, 11.057], [5.652, 4.042, 9.367], [2.627, 5.986, 15.581], [7.268, 8.846, 12.653], [1.117, 7.121, 7.289], [8.962, 7.798, 15.703], [1.428, 1.684, 5.695], [7.371, 4.934, 5.447], [9.78, 4.975, 8.541], [1.619, 5.935, 12.334], [6.162, 5.963, 5.936], [6.855, 2.518, 6.299], [9.676, 9.382, 6.843], [8.59, 4.231, 7.716], [10.389, 1.69, 6.263], [6.25, 9.044, 9.591], [3.717, 4.89, 7.768], [0.492, 8.458, 6.597], [7.831, 7.836, 11.516], [9.214, 5.349, 9.986], [5.506, 2.461, 9.692], [3.126, 7.216, 14.624], [4.3, 8.054, 24.595], [6.115, 0.141, 20.45], [4.481, 4.146, 14.845], [2.463, 2.308, 12.539], [2.551, 1.654, 24.165], [2.552, 6.902, 24.162], [0.603, 2.355, 17.924], [7.803, 5.613, 24.531], [3.007, 4.902, 18.735], [4.3, 4.238, 23.064], [6.051, 6.902, 24.163], [4.383, 6.874, 17.474], [4.777, 1.331, 19.54], [3.361, -0.55, 18.297], [9.87, 7.412, 19.706], [0.805, 9.489, 23.064], [7.917, 9.563, 20.934], [0.864, 4.976, 20.783], [0.799, 2.804, 24.588], [6.05, 8.369, 22.775], [2.57, -0.111, 20.126], [6.082, 5.353, 20.471], [7.889, 2.995, 18.852], [9.468, 5.583, 20.292], [4.351, 8.156, 18.843], [7.564, 1.57, 20.322], [0.802, 5.615, 24.531], [4.302, 0.364, 24.537], [2.552, 3.118, 22.773], [8.24, 8.327, 19.146], [2.624, 6.035, 20.4], [9.553, 8.373, 22.771], [2.553, 0.391, 22.583], [9.554, 5.644, 22.577], [9.551, 1.652, 24.158], [0.802, 8.056, 24.589], [3.98, 5.05, 16.731], [7.798, 2.802, 24.584], [6.048, 0.39, 22.577], [7.802, 0.363, 24.528], [9.448, 0.588, 20.494], [3.88, 3.141, 19.362], [6.051, 5.641, 22.579], [7.427, 0.048, 15.083], [6.049, 1.652, 24.158], [9.55, 3.121, 22.77], [9.557, 0.393, 22.575], [0.801, 4.238, 23.063], [2.554, 5.64, 22.579], [7.801, 9.486, 23.062], [0.591, 0.697, 16.827], [4.301, 2.805, 24.59], [9.957, 2.288, 19.663], [7.8, 4.238, 23.062], [4.301, 9.487, 23.068], [5.971, 3.87, 19.108], [6.804, 1.363, 17.563], [4.17, 4.33, 20.993], [6.148, 9.233, 18.998], [4.291, -0.831, 20.953], [2.554, 8.366, 22.771], [9.552, 6.905, 24.159], [7.4, 6.676, 19.884], [4.301, 5.613, 24.534], [0.802, 0.363, 24.534], [6.049, 3.119, 22.768], [8.403, 4.59, 14.916], [7.802, 8.054, 24.588], [4.111, 2.922, 17.365], [2.198, 1.828, 19.326], [4.629, 6.765, 20.317], [9.127, 2.352, 17.248], [0.737, -0.431, 20.821], [7.585, 7.476, 14.857], [8.33, 8.255, 17.16], [3.88, 2.42, 13.977], [6.514, 5.257, 14.501], [7.404, 10.148, 9.812], [2.468, 7.931, 19.769], [0.572, 0.291, 13.44], [4.799, 7.126, 14.416], [1.126, 3.839, 16.8], [3.334, 1.016, 15.458], [2.428, 7.05, 13.168], [10.427, 2.65, 14.518], [9.8, 9.196, 15.408], [7.848, 4.326, 20.976], [10.585, 4.605, 15.046], [9.109, -0.263, 18.695], [8.72, 0.308, 16.576], [1.475, -0.32, 15.166], [6.033, 5.191, 16.439], [10.215, 1.825, 12.481], [4.733, 0.819, 17.109], [5.934, 9.155, 14.2], [5.303, 9.574, 16.218], [8.061, 6.321, 12.115], [9.043, 4.608, 18.654]]}, "run_times": ["melt and quench of 2 cells with the learned potential PET-MAD, 64 runs (170 atoms): 4,447 to 6,312 s each on 4 vCPUs (AMD EPYC).", "r²SCAN relaxation, 128 runs (170 atoms): 335 to 3,341 s each on 16 vCPUs (AMD EPYC, Intel Xeon).", "HSE06 single point, 4 runs (170 atoms): 583 to 734 s each on 16 vCPUs (AMD EPYC)."]}